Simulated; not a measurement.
{"reaction": "NH2F → NHF + H", "what": "Loss of H from fluoroamine as a radical, in the gas", "about": "Each species is calculated as one uncharged molecule in vacuum, in its lowest form found, whatever its form in a real solid, liquid or vapour. Molecules are chosen to fill series, and some have never been made.", "series": ["Loss of H from MH2F as a radical, in the gas", "Loss of H from NH2Z as a radical, in the gas", "Loss of H from NHₙF₃₋ₙ as a radical, in the gas"], "method": {"program": "The DFT code, in Gaussian basis sets, with all electrons and scalar relativity (X2C).", "structures": "Shapes, conformers and spins were searched with the learned potential OrbMol-v2. The lowest few of each spin were then relaxed in PBE0-D3(BJ), which also gave the harmonic vibrations. That used x2c-TZVPPall on C and H, and the energies' basis on other atoms.", "energies": "Single points on those structures, each with a search for lower electronic states, in x2c-TZVPPall (quadruple zeta from K on) with added diffuse functions, and with no counterpoise correction. Open shells are unrestricted, and so is a singlet where that lowers it. Each species has the spin that is lowest in ωB97M-V, which is the main method. ωB97M(2) is a double hybrid.", "CCSD(T)": "On restricted Hartree–Fock orbitals, in x2c-TZVPPall, plus MP2's change on going to x2c-QZVPPall with added diffuse functions. Hf to Hg instead have cc-pwCVTZ-PP and cc-pwCVQZ-PP, with core potentials. The valence is correlated, with any shells just under it, and the rest is frozen. It isn't extrapolated to a complete basis.", "thermal_terms": "An ideal gas at 1 bar, of rigid rotors with PBE0-D3(BJ)'s unscaled harmonic vibrations. The entropy of modes under about 100 cm⁻¹ is damped by Grimme's formula. Only one conformer counts, so entropies and free energies of floppy molecules are rough. All the methods share these terms, and the spin–orbit shift.", "charges_and_bond_orders": "Intrinsic charges and spin populations come from the DFT code's own form of intrinsic atomic orbitals, and bond orders are Wiberg–Mayer indices in similar orbitals.", "spin_orbit_coupling": "Only degenerate radicals' first-order lowering is counted, from their PBE0 orbitals, or for a free atom from the DFT code's built-in PBE atom."}, "check_against_measurements": "This reaction counts as unchecked, as the check had too few cases like it. On 36 measured main-group bond enthalpies (nearly all to H, halogens or alkyls, and none of them to Ga or In), ωB97M-V is off by a mean of 10 kJ/mol (3.1%), and passes the marks that were set beforehand.", "check_of_the_search": "Of 139 random reactions that were searched again, with 2.5 times the effort and other random starts, 0 of 263 species and 2 of 32 saddles came out over 4 kJ/mol lower. The largest fall in a barrier was 41 kJ/mol (13%). The reaction enthalpies moved by a mean of 0.1 kJ/mol (0.04%). That leaves out 1 whose repeat hadn't ended.", "products_less_reactants": {"enthalpy_at_298_K_kJ_per_mol": {"ωB97M-V": 377.4, "PBE0-D3(BJ)": 362.1, "r²SCAN-D4": 356.9, "ωB97M(2)": 377.1, "CCSD(T)": 377.2}, "agreement": "The 5 values agree on its sign. They span 20 kJ/mol, or 5% of ωB97M-V's.", "its_parts_kJ_per_mol": {"ωB97M-V electronic energy": 409.0, "spin–orbit shift": 0.0, "PBE0-D3(BJ) zero-point energy": -37.8, "heating to 298 K": 6.1}, "PBE0-D3(BJ)_entropy_at_298_K_J_per_mol_K": 116, "ωB97M-V_Gibbs_energy_at_1_bar_kJ_per_mol": {"298 K": 343, "500 K": 319, "700 K": 293}, "D3(BJ)_dispersion's_part_of_PBE0's_value_kJ_per_mol": 0.6}, "the_broken_bond_in_PBE0-D3(BJ)": {"ligand": "H", "distances_Å": {"N–H": 1.019}, "bond_order": 0.88, "relaxed_force_constant_N_per_m": 668, "ligand's_intrinsic_charge_e": 0.33, "ligand's_Bader_charge_e": 0.38, "electronic_energy_to_part_the_unrelaxed_fragments_kJ_per_mol": 399, "their_relaxation_afterwards_kJ_per_mol": {"the rest": -6, "the ligand": 0}}, "ceilings_on_the_rate": {"method": "A rough ceiling, as no path was searched: the equilibrium constant, times the rate at which the two products would rejoin if every collision of hard spheres 5 Å across did so, and at most kT/h. A barrier to rejoining, a change of spin or the need to line up makes the real rate lower, perhaps by powers of ten. It's the forward rate alone, in the high-pressure limit, so a small molecule at a reactor's pressure can be far slower, and a surface far faster. The rates aren't checked against measurements, and an error of 10 kJ/mol changes one 8-fold at 300 °C. The methods share their entropies, whose error can be tenfold too, and isn't in the spread.", "200 °C": {"log10_of_the_rate_per_s": {"ωB97M-V": -24.9, "PBE0-D3(BJ)": -23.3, "r²SCAN-D4": -22.7, "ωB97M(2)": -24.9, "CCSD(T)": -24.9}, "spread_across_methods_in_powers_of_ten": 2.3, "in_ωB97M-V": {"set_by": "the products' parting", "ΔH_kJ_per_mol": 380, "log10_of_the_prefactor_of_exp(−ΔH/RT)_per_s": 17.0}}, "300 °C": {"log10_of_the_rate_per_s": {"ωB97M-V": -17.6, "PBE0-D3(BJ)": -16.3, "r²SCAN-D4": -15.8, "ωB97M(2)": -17.6, "CCSD(T)": -17.6}, "spread_across_methods_in_powers_of_ten": 1.9, "in_ωB97M-V": {"set_by": "the products' parting", "ΔH_kJ_per_mol": 382, "log10_of_the_prefactor_of_exp(−ΔH/RT)_per_s": 17.2}}, "400 °C": {"log10_of_the_rate_per_s": {"ωB97M-V": -12.5, "PBE0-D3(BJ)": -11.3, "r²SCAN-D4": -10.9, "ωB97M(2)": -12.5, "CCSD(T)": -12.5}, "spread_across_methods_in_powers_of_ten": 1.6, "in_ωB97M-V": {"set_by": "the products' parting", "ΔH_kJ_per_mol": 383, "log10_of_the_prefactor_of_exp(−ΔH/RT)_per_s": 17.2}}}, "species": [{"species": "NH2F", "name": "fluoroamine", "formula": "H2FN", "spin": "singlet", "starts_relaxed": {"by the learned potential": 16, "by DFT, until clearly higher": 3}, "in_PBE0-D3(BJ)": {"bonds_to_the_centre": [{"ligand": "H", "count": 2, "distances_Å": {"N–H": 1.019}, "bond_order": 0.88, "relaxed_force_constant_N_per_m": 668, "ligand's_intrinsic_charge_e": 0.33}, {"ligand": "F", "count": 1, "distances_Å": {"N–F": 1.409}, "bond_order": 0.93, "relaxed_force_constant_N_per_m": 472, "ligand's_intrinsic_charge_e": -0.26}], "angles_degrees": {"F–N–H": [102], "H–N–H": [105]}, "centre's_charge_e": {"intrinsic": -0.39, "Bader": -0.38}, "dipole_moment_D": 2.22, "highest_filled_level_eV": -8.16, "orbital_gap_eV": 7.85, "zero_point_energy_kJ_per_mol": 73.1, "entropy_at_298_K_J_per_mol_K": 230, "strongest_harmonic_infrared_bands_[cm⁻¹,km/mol]": [[987, 34], [1253, 77], [1361, 2], [1632, 30], [3545, 4]], "atoms_Å": "N 0.000 0.000 0.000; H 0.832 -0.518 -0.279; H 0.313 0.960 0.137; F -0.191 -0.440 1.325"}}, {"species": "NHF", "name": "fluorohydridonitrogen", "formula": "HFN", "spin": "doublet", "⟨S²⟩_in_ωB97M-V": 0.754, "starts_relaxed": {"by the learned potential": 8, "by DFT, until clearly higher": 3}, "in_PBE0-D3(BJ)": {"bonds_to_the_centre": [{"ligand": "H", "count": 1, "distances_Å": {"N–H": 1.032}, "bond_order": 0.88, "relaxed_force_constant_N_per_m": 615, "ligand's_intrinsic_charge_e": 0.32}, {"ligand": "F", "count": 1, "distances_Å": {"N–F": 1.355}, "bond_order": 1.12, "relaxed_force_constant_N_per_m": 565, "ligand's_intrinsic_charge_e": -0.18}], "angles_degrees": {"F–N–H": [101]}, "centre's_charge_e": {"intrinsic": -0.14, "Bader": -0.01}, "centre's_intrinsic_spin_population": 0.92, "dipole_moment_D": 1.65, "highest_filled_level_eV": -8.79, "orbital_gap_eV": 5.97, "zero_point_energy_kJ_per_mol": 35.3, "entropy_at_298_K_J_per_mol_K": 230, "strongest_harmonic_infrared_bands_[cm⁻¹,km/mol]": [[1090, 88], [1483, 36], [3332, 7]], "atoms_Å": "N 0.000 0.000 0.000; H -0.267 -0.127 0.989; F 1.152 -0.713 -0.042"}}, {"species": "H", "name": "hydrogen atom", "formula": "H", "smiles": "[H]", "spin": "doublet", "⟨S²⟩_in_ωB97M-V": 0.75}], "run_times": ["search over shapes, conformers and spins, with the learned potential OrbMol-v2, 2 runs (3 to 4 atoms): 10 to 19 s each on 4 vCPUs (AMD EPYC).", "PBE0-D3(BJ) relaxations and vibrations, in the DFT code, 3 runs (1 to 4 atoms): 4 to 31 s each on 4 vCPUs (AMD EPYC, Intel Xeon).", "single points in four functionals, with PBE0's charges and bond orders, in the DFT code, 3 runs (1 to 4 atoms): 7 to 11 s each on 4 vCPUs (AMD EPYC, Intel Xeon).", "CCSD(T) in a triple-zeta basis, and MP2 in a quadruple-zeta one, in the DFT code, 3 runs (1 to 4 atoms): 2 to 11 s each on 4 vCPUs (AMD EPYC).", "PBE0-D3(BJ) single points of the two unrelaxed fragments, in the DFT code (3 atoms): 7 s on 4 vCPUs (AMD EPYC)."]}